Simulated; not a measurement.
{"formula": "MgHfNi2", "space_group": "P4/mmm", "property": "plasma frequency and Fermi velocity", "method": {"name": "r²SCAN", "program": "The DFT code and BoltzTraP2 26.3.1", "known_error": "In our tests on 28 metals, its plasma frequencies missed the measured ones by 13% in the median and were mostly too high, most of all in the magnets Fe and FeSn, at 1.7 and 2.6 times the measured."}, "notes": ["BoltzTraP2 interpolated the bands from 312 irreducible k-points. The sums over the Fermi surface are at 300 K, without spin–orbit coupling. The plasma frequency is Drude's, unscreened. All electrons are taken to have one mean free path λ, which isn't calculated. Correlations that make electrons heavier are left out."], "values": {"plasma_frequency_eV": 5.76, "rms_fermi_velocity_1e5_m_per_s": 5.67, "resistivity_times_mean_free_path_1e-16_ohm_m2": 8.59, "lowest_plasma_frequency_eV": 5.68, "highest_plasma_frequency_eV": 5.94, "resistivity_times_mean_free_path_along_best_axis_1e-16_ohm_m2": 7.6, "resistivity_times_mean_free_path_along_worst_axis_1e-16_ohm_m2": 9.18}, "structure": {"cell": {"a": 3.128, "c": 6.214}, "sites": [["Mg", "1a", 0, 0, 0], ["Hf", "1b", 0, 0, 0.5], ["Ni", "2h", 0.5, 0.5, 0.2657]], "relaxed_in": "r²SCAN", "starting_structure": "a calculated one from the Alexandria database"}, "ground_state": {"method": "r²SCAN", "program": "dft", "energy_above_hull_meV_per_atom": 68, "magnetic_order": "none"}, "notes_on_the_results": {"notes": ["The plasma frequency is 5.68 eV in the ab plane and 5.94 along c, with a root mean square of 5.76. On their own k-mesh, these sums have 0.60 states per eV and atom at the Fermi level.", "The resistivity times λ is 9.18 × 10⁻¹⁶ Ω m² in the ab plane and 7.60 along c, with a harmonic mean of 8.59.", "The remaining notes are on the crystal's structure and ground state.", "Another structure of this formula, one built by analogy with a form of HfNi₂Zn, in space group Fm-3m, lies 17 meV per atom below the crystal."]}, "run_times": {"this_property": ["r²SCAN single point with band energies, 3 runs (4 atoms, 810 k-points): from 7 s (bands at 126 k-points) to 12 s (bands at 320 k-points) on 4 vCPUs, summing to 27 s.", "BoltzTraP2, band interpolation and Boltzmann transport, 2 runs (4 atoms, 3 bands): 7 s (312 irreducible k-points) and 9 s (126 irreducible k-points) on 4 vCPUs (Intel Xeon).", "Together these used 2.9 vCPU-minutes."]}}